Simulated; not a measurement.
{"formula": "Na5P3O10", "space_group": "C2/c", "property": "spin–orbit splittings at the band edges", "method": {"name": "r²SCAN with spin–orbit coupling", "program": "dft", "known_error": "In our tests on 11 semiconductors with no atom heavier than tellurium, r²SCAN's split-off energies were typically 5% under the measured ones (in Carrier and Wei, arXiv:cond-mat/0403409), while its gaps are usually too narrow, and its spin splittings have had only one test against measurement (Sakano et al., arXiv:1205.3005)."}, "notes": ["The bands, and so the gap, were made self-consistent with spin–orbit coupling, with no atom moved.", "The crystal has an inversion, which with time reversal keeps every level twofold, so no band's spins are split.", "Coordinates of k are in the reciprocal axes of the conventional cell.", "The remaining notes are on the crystal's structure and ground state.", "A real form can lie above another if it is made at high pressure or temperature. DFT can also misrank two forms, as r²SCAN puts rutile above anatase, and hcp Co above bcc.", "The gap in r²SCAN is typically 20 to 30% too narrow, by our tests."], "structure": {"cell": {"a": 9.645, "b": 5.332, "c": 18.49, "beta": 97.05}, "sites": [["Na", "4c", 0.25, 0.25, 0], ["Na", "8f", 0.0774, 0.2693, 0.5654], ["Na", "8f", 0.2148, 0.3228, 0.8254], ["P", "4e", 0, 0.1013, 0.25], ["P", "8f", 0.0801, 0.2268, 0.4008], ["O", "8f", 0.0496, 0.2895, 0.0638], ["O", "8f", 0.0417, 0.3028, 0.3137], ["O", "8f", 0.115, 0.0502, 0.9032], ["O", "8f", 0.1258, 0.0424, 0.7338], ["O", "8f", 0.2022, 0.3978, 0.4251]], "relaxed_in": "r²SCAN", "starting_structure": "a measured one from the Crystallography Open Database"}, "values": {"r²SCAN_gap_without_the_coupling_eV": 5.45, "r²SCAN_gap_with_the_coupling_eV": 5.45, "valence_top_at": "near k = (0.5, 0.49, −0.04)", "conduction_bottom_at": "Γ", "valence_spin_splitting_meV": 0, "valence_spin_splitting_coefficient_α_eV_Å": 0, "conduction_spin_splitting_meV": 0, "conduction_spin_splitting_coefficient_α_eV_Å": 0}, "ground_state": {"method": "r²SCAN", "program": "dft", "energy_above_hull_meV_per_atom": 7, "magnetic_order": "none"}, "notes_on_the_results": {"notes": ["Without the coupling, neither edge is a threefold level that lies clear of the other bands, so no split-off energy is given.", "The remaining notes are on the crystal's structure and ground state.", "The crystal lies 7 meV per atom above another structure of this formula, a measured one (COD 2310553) in space group C2/c too but with its atoms arranged differently."]}, "run_times": {"this_property": ["r²SCAN+SOC single point with band energies (36 atoms, 24 k-points, with a search for the band edges over many further k-points): 24 s on 16 vCPUs (AMD EPYC)."]}}